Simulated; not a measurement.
{"title": "On fluorinated rutile SnO₂(110), with 9.3 F per nm², one Sn atom takes 4 OCH₃ in exchange for the surface's halide", "sort": "ligand exchange", "process": "A model of a step in thermal atomic layer etching. Materials and reagents are varied systematically, so this pair needn't be a known or workable etch.", "surface": "fluorinated rutile SnO₂(110), with 9.3 F per nm². The reacting atom is one of the top Sn atoms, chosen for its bonds to F. It starts with 5 O and 1 F as neighbours, of which 1 F is terminal.", "notation": "Each energy is that of its equation's right side less the left, so it's negative where energy is released. What isn't in square brackets is a gas.", "series": [{"series": "On fluorides and fluorinated surfaces, a metal atom takes 4 OCH₃ in exchange for the surface's halide", "what_changes": "the surface", "here": "fluorinated rutile SnO₂(110), with 9.3 F per nm²"}, {"series": "On fluorinated rutile SnO₂(110), with 9.3 F per nm², one Sn atom takes 4 of an anionic ligand in exchange for the surface's halide", "what_changes": "the ligand", "here": "OCH₃"}, {"series": "On fluorinated rutile SnO₂(110), with 9.3 F per nm², one Sn atom takes one OCH₃ after another", "what_changes": "their number", "here": 4}, {"series": "On fluorides and fluorinated surfaces, a metal atom takes as many OCH₃ as its valence", "what_changes": "the surface", "here": "fluorinated rutile SnO₂(110), with 9.3 F per nm²"}], "method": {"slab": "The slab was cut from the bulk crystal, with 4 trilayers, of which the lowest 2 are held. Some of the top layer's O were each exchanged for two F, at places that were sought with the learned potential PET-MAD and ranked in r²SCAN+rVV10. Its back has the same ending, which is held too. For this record DFT relaxed all but the 78 held atoms of the slab's 156 (Sn₄₈O₈₄F₂₄), in a periodic cell of 11.71 by 11.71 Å at 70° (1.29 nm²) that is 35 Å high.", "dft": "Plane-wave PAW DFT in our DFT code, with a cutoff of 570 eV (around which the plane waves fade out), the Γ point alone, Gaussian smearing of 0.02 eV and a dipole correction. Each gas is one molecule in a box, at the same cutoff. Structures were converged on r²SCAN+rVV10's own forces, to 0.03 eV/Å unless a doubt says otherwise, by our optimiser, in which a learned potential only chooses the next point. Each energy is then a single point with a search for lower electronic states, magnetic ones included. The values in HSE06-D3(BJ), rev-vdW-DF2, RPBE and ωB97M-V are such single points on r²SCAN+rVV10's structures, and not those methods' own minima or saddles. RPBE has no dispersion term, so can put a state that dispersion binds, as it does a large adsorbed molecule, far too high.", "search": "Each changed surface was searched with the potential PET-MAD-S 1.6, learned from r²SCAN without spin, with D3(BJ) added, in 432 to 768 relaxations from random starts, short hot dynamics, ligands placed anew and hops of anions. Only forms in which every ligand is whole and bonded to the reacting atom, and no other metal atom has moved by over 1.6 Å, were counted. Those counts include a deeper search, from new starts and with more moves of anions, for the surface with 3 OCH₃ on its Sn atom and 3 F fewer, the surface with 4 OCH₃ on its Sn atom and 4 F fewer and the surface without its Sn atom and 4 F. The vacancy was also searched without the limit on moves, which gained 0.1 eV at most. More starts were then made from these states' forms and their relatives' (with other ligands, or more or fewer, on this slab or a like one), and most were first relaxed and ranked with a second learned potential. Such a start led DFT to the given form of [the surface with 3 OCH₃ on its Sn atom and 3 F fewer]. This record's counts and times leave out that ranking, and the starts that weren't kept. Molecules' shapes and spins were searched with the learned potential OrbMol-v2. DFT relaxed the lowest one or few of each, and its own lowest is given. A lower form may exist."}, "known_errors": ["This sort missed our check against the temperatures at which chlorosilanes and TiCl₄ begin to etch fluoride powders, which tests only an order. Over 17 cases, the energy of an atom's whole removal from one flat face in r²SCAN+rVV10 put 28 of 38 like pairs (74%) in the measured order, where the mark was 75% and chance gives 50%. Those cases rest on seven slabs, and no other ligand or sort of surface was tested.", "A search with twice the effort and another seed led DFT to a form of one of the changed surfaces over 0.1 eV lower in 11 of 46 repeated cases (by up to 1.33 eV). Those repeats were made without any deeper search. On halides, slabs with 1.5 to 2.1 times the atoms changed 12 cases' energies by 0.076 eV on average (2.1% of their mean size), and by at most 0.22. VASP, on the same structures and where it found the same total moments, changed 26 cases' energies by 0.035 eV on average (1.3% of their mean size), and by at most 0.18. A finer k-mesh changed 24 cases' energies by 0.007 eV on average (0.2% of their mean size), and by at most 0.08.", "With two or more ligands on the atom, one search alone can miss a far lower form. ", "Molecules and crystals passed our check of the changes between like cases, against measured or tabulated enthalpies, which include the vibrations that these energies lack. r²SCAN+rVV10's mean errors, with their shares of the enthalpies' mean size, were 0.17 eV (5%) for 19 sublimations of halides, 0.10 eV (9%) for 13 gaseous dimers and adducts, 0.31 eV (33%) for 9 gas reactions that each exchange two to four F for Cl (half of it from InF₃ alone) and 0.33 eV (35%) for 4 reactions that form gaseous acetylacetonates. In the first two groups its values mostly lie above the enthalpies. On r²SCAN+rVV10's structures the four shares were 4, 8, 50 and 52% in HSE06-D3(BJ); 11, 10, 39 and 46% in rev-vdW-DF2; 43, 42, 41 and 53% in RPBE; 4, 5, 35 and 24% in ωB97M-V.", "Energies are electronic ones, extrapolated to no smearing, with no zero-point, thermal or entropy terms and no spin–orbit coupling. They hold for this slab and coverage, and the slab's size wasn't varied for this case.", "These are differences between minima. No barrier was calculated, nor any decomposition of the ligands, and each gas is the one written molecule, though some would condense or form larger ones."], "doubts": ["Binding on this face changes with the number of layers. On the bare slab, split water is bound about 0.1 eV (6%) more weakly than with five or six."], "values": [{"quantity": "energy to take up the last ligand from its acid", "definition": "[the surface with 3 OCH₃ on its Sn atom and 3 F fewer] + CH₃OH → [the surface with 4 OCH₃ on its Sn atom and 4 F fewer] + HF", "eV": {"r²SCAN+rVV10": 0.51, "HSE06-D3(BJ)": 0.62, "rev-vdW-DF2": 0.38, "RPBE": 1.14, "ωB97M-V": 0.48}, "agreement": "The 4 methods with dispersion agree on the sign, and span 0.24 eV, or 47% of r²SCAN+rVV10's value. RPBE, without dispersion, has the same sign as r²SCAN+rVV10."}, {"quantity": "energy for the atom to leave with its ligands", "definition": "[the surface with 4 OCH₃ on its Sn atom and 4 F fewer] → [the surface without its Sn atom and 4 F] + Sn(OCH₃)₄", "eV": {"r²SCAN+rVV10": 3.78, "HSE06-D3(BJ)": 3.57, "rev-vdW-DF2": 3.11, "RPBE": 0.56, "ωB97M-V": 3.82}, "agreement": "The 4 methods with dispersion agree on the sign, and span 0.71 eV, or 19% of r²SCAN+rVV10's value. RPBE, without dispersion, has the same sign as r²SCAN+rVV10."}, {"quantity": "energy for the atom to leave as its plain halide", "definition": "[the starting surface] → [the surface without its Sn atom and 4 F] + SnF₄", "eV": {"r²SCAN+rVV10": 5.96, "HSE06-D3(BJ)": 5.73, "rev-vdW-DF2": 4.69, "RPBE": 2.67, "ωB97M-V": 5.98}, "agreement": "The 4 methods with dispersion agree on the sign, and span 1.29 eV, or 22% of r²SCAN+rVV10's value. RPBE, without dispersion, has the same sign as r²SCAN+rVV10."}, {"quantity": "energy of the whole removal from this site", "definition": "[the starting surface] + 4 CH₃OH → [the surface without its Sn atom and 4 F] + Sn(OCH₃)₄ + 4 HF", "eV": {"r²SCAN+rVV10": 7.21, "HSE06-D3(BJ)": 6.87, "rev-vdW-DF2": 5.8, "RPBE": 4.14, "ωB97M-V": 7.17}, "agreement": "The 4 methods with dispersion agree on the sign, and span 1.41 eV, or 20% of r²SCAN+rVV10's value. RPBE, without dispersion, has the same sign as r²SCAN+rVV10."}, {"quantity": "energy to take up the last ligand from another reagent", "definition": "[the surface with 3 OCH₃ on its Sn atom and 3 F fewer] + Si(CH₃)₃(OCH₃) → [the surface with 4 OCH₃ on its Sn atom and 4 F fewer] + SiF(CH₃)₃", "eV": {"r²SCAN+rVV10": -0.04, "HSE06-D3(BJ)": 0.11, "rev-vdW-DF2": -0.12, "RPBE": 0.53, "ωB97M-V": -0.04}, "agreement": "The 4 methods with dispersion disagree on the sign, and span 0.23 eV. RPBE, without dispersion, has the opposite sign to r²SCAN+rVV10."}, {"quantity": "energy of the whole removal from this site by that reagent", "definition": "[the starting surface] + 4 Si(CH₃)₃(OCH₃) → [the surface without its Sn atom and 4 F] + Sn(OCH₃)₄ + 4 SiF(CH₃)₃", "eV": {"r²SCAN+rVV10": 5.03, "HSE06-D3(BJ)": 4.83, "rev-vdW-DF2": 3.79, "RPBE": 1.67, "ωB97M-V": 5.1}, "agreement": "The 4 methods with dispersion agree on the sign, and span 1.31 eV, or 26% of r²SCAN+rVV10's value. RPBE, without dispersion, has the same sign as r²SCAN+rVV10."}], "notes": ["In the search for the surface with 3 OCH₃ on its Sn atom and 3 F fewer, the learned potential met a form 2.78 eV below the given one, in which a ligand was no longer bonded to the reacting atom, and which DFT didn't calculate. That form was passed over, so the state may be metastable.", "With 3 OCH₃, 2 of the surface's own O have changed site. That state's energy includes this, on which the methods can differ much.", "With 3 OCH₃, the Sn atom has moved 2.5 Å from its site, and is already partly removed.", "In the search for the surface with 4 OCH₃ on its Sn atom and 4 F fewer, the learned potential met a form 3.07 eV below its own lowest, in which a ligand was no longer bonded to the reacting atom, and which DFT didn't calculate. That form was passed over, so the state may be metastable.", "With 4 OCH₃, 1 of the surface's own O has changed site. That state's energy includes this, on which the methods can differ much."], "states": {"about": "All of these are r²SCAN+rVV10's, unless a key names another method. An atom's number is its place in the cell, and a bonded neighbour is any atom within about 1.3 times the sum of the covalent radii. A slab's gap and edges are those of the whole thin slab at its k-points, surface states and underside included, so they aren't the material's own. Where a molecule has no bound empty level, its LUMO is a state of its box. The dipole is the whole cell's, and is positive where its positive end is on top. Numbers differ from state to state. Positions are those of the reacting atom, its ligands and their bonded neighbours, or of the atoms around a vacancy, with the vacuum along +z.", "each": [{"state": "the starting surface", "formula": "Sn₄₈O₈₄F₂₄", "bonded_neighbours_Å": {"Sn139": "F151 1.90, O109 2.09, O123 2.09, O131 2.09, O127 2.09, O121 2.09"}, "bonds_that_tie_it_to_the_surface_Å": {"Sn139": [2.09, 2.09, 2.09, 2.09, 2.09]}, "bader_charges_e": {"Sn139": 2.65}, "gap_eV": {"r²SCAN+rVV10": 2.17, "HSE06-D3(BJ)": 3.29}, "band_edges_from_the_vacuum_eV": {"r²SCAN+rVV10": {"highest_filled": -9.93, "lowest_empty": -7.76}, "HSE06-D3(BJ)": {"highest_filled": -10.93, "lowest_empty": -7.64}}, "dipole_e_Å": -0.01, "positions_Å": "O109 7.16 0.92 16.07; O121 9.24 0.74 18.04; O123 6.62 -1.09 18.04; O127 5.08 1.10 18.04; O131 7.70 2.94 18.04; Sn139 7.16 0.92 18.15; F151 7.16 0.92 20.05"}, {"state": "the surface with 3 OCH₃ on its Sn atom and 3 F fewer", "formula": "Sn₄₈C₃H₉O₈₇F₂₁", "other_starts_relaxed_by_dft_lie_higher_by_eV": [0.29, 0.29, 0.29], "bonded_neighbours_Å": {"Sn139": "O154 1.93, O164 1.94, O127 2.08, O123 2.14, O159 2.16"}, "bonds_that_tie_it_to_the_surface_Å": {"Sn139": [2.08, 2.14]}, "ligands'_bonds_to_metal_atoms_Å": ["OCH₃: O154–Sn139 1.93", "OCH₃: O159–Sn139 2.16, O159–Sn140 2.05", "OCH₃: O164–Sn139 1.94"], "rise_from_its_starting_place_Å": 1.97, "bader_charges_e": {"Sn139": 2.48, "O154": -1.14, "O159": -1.22, "O164": -1.15, "sum over the ligands": -1.71}, "gap_eV": {"r²SCAN+rVV10": 1.2, "HSE06-D3(BJ)": 2.21}, "dipole_e_Å": 1.31}, {"state": "the surface with 4 OCH₃ on its Sn atom and 4 F fewer", "formula": "Sn₄₈C₄H₁₂O₈₈F₂₀", "other_starts_relaxed_by_dft_lie_higher_by_eV": [0.02, 0.14, 0.22, 0.71], "bonded_neighbours_Å": {"Sn139": "O163 1.95, O168 1.97, O127 2.06, O158 2.29, O131 2.29, O153 2.46"}, "bonds_that_tie_it_to_the_surface_Å": {"Sn139": [2.06, 2.29]}, "ligands'_bonds_to_metal_atoms_Å": ["OCH₃: O153–Sn134 2.18, O153–Sn136 2.15, O153–Sn139 2.46", "OCH₃: O158–Sn139 2.29, O158–Sn140 2.03", "OCH₃: O163–Sn139 1.95", "OCH₃: O168–Sn139 1.97"], "rise_from_its_starting_place_Å": 1.62, "bader_charges_e": {"Sn139": 2.48, "O153": -1.23, "O158": -1.21, "O163": -1.13, "O168": -1.17, "sum over the ligands": -2.35}, "gap_eV": {"r²SCAN+rVV10": 1.37, "HSE06-D3(BJ)": 2.41}, "band_edges_from_the_vacuum_eV": {"r²SCAN+rVV10": {"highest_filled": -7.0, "lowest_empty": -5.63}, "HSE06-D3(BJ)": {"highest_filled": -7.86, "lowest_empty": -5.46}}, "dipole_e_Å": 1.57, "positions_Å": "O127 5.09 1.19 18.22; O131 7.67 2.94 18.52; Sn134 3.91 2.81 17.91; Sn136 6.59 4.60 18.00; Sn139 6.41 1.48 19.77; Sn140 4.60 -0.87 18.10; O153 5.27 3.63 19.40; C154 4.91 4.42 20.60; H155 5.26 5.44 20.47; H156 5.39 3.94 21.45; H157 3.83 4.43 20.69; O158 5.39 -0.57 19.95; C159 5.25 -1.43 21.10; H160 4.21 -1.76 21.18; H161 5.90 -2.30 20.98; H162 5.53 -0.85 21.97; O163 8.18 1.18 20.52; C164 8.34 0.29 21.63; H165 8.10 -0.74 21.37; H166 9.40 0.33 21.90; H167 7.74 0.61 22.48; O168 5.60 1.76 21.54; C169 4.24 1.55 21.88; H170 4.20 1.31 22.95; H171 3.63 2.45 21.72; H172 3.78 0.73 21.33"}, {"state": "CH₃OH", "formula": "CH₄O", "bonded_neighbours_Å": {"H1": "O2 0.96"}, "bader_charges_e": {"H1": 0.56, "O2": -1.11}}, {"state": "HF", "formula": "HF", "bonded_neighbours_Å": {"H1": "F2 0.92"}, "bader_charges_e": {"H1": 0.72, "F2": -0.72}}, {"state": "the surface without its Sn atom and 4 F", "formula": "Sn₄₇O₈₄F₂₀", "other_starts_relaxed_by_dft_lie_higher_by_eV": [0.21, 0.46], "bonded_neighbours_Å": {"O109": "Sn85 1.97, Sn90 1.98", "O121": "Sn135 1.94, Sn143 1.95", "O131": "Sn136 1.94, Sn143 1.95", "O123": "Sn139 1.95, Sn133 1.95", "O127": "Sn139 1.95, Sn134 1.95", "Sn139": "O123 1.95, O127 1.95, O110 2.01, O126 2.16, O129 2.16", "Sn143": "O131 1.95, O121 1.95, O111 2.01, O122 2.11, O132 2.11", "Sn133": "O123 1.95, O128 2.04, O117 2.05, O115 2.06, F144 2.09, F149 2.15"}, "gap_eV": {"r²SCAN+rVV10": 1.68, "HSE06-D3(BJ)": 2.74}, "dipole_e_Å": 1.01, "positions_Å": "O109 7.17 0.92 16.01; O121 9.44 0.78 18.42; O123 6.51 -1.29 18.44; O127 4.86 1.07 18.44; O131 7.81 3.11 18.42; Sn133 7.75 -2.73 18.02; Sn139 4.66 -0.83 18.03; Sn143 9.67 2.67 18.02"}, {"state": "Sn(OCH₃)₄", "formula": "SnC₄H₁₂O₄", "bonded_neighbours_Å": {"Sn1": "O2 1.95, O12 1.95, O7 1.95, O17 1.95"}, "bader_charges_e": {"Sn1": 2.44, "O2": -1.17, "O7": -1.17, "O12": -1.17, "O17": -1.17}, "homo_lumo_gap_eV": {"r²SCAN+rVV10": 4.48, "HSE06-D3(BJ)": 5.7}, "positions_Å": "Sn1 9.65 8.85 8.98; O2 8.02 8.13 8.17; C3 6.85 8.01 8.96; H4 6.10 7.50 8.35; H5 7.02 7.42 9.87; H6 6.45 8.98 9.25; O7 9.71 10.79 9.24; C8 9.96 11.63 8.12; H9 10.88 11.35 7.59; H10 9.13 11.63 7.42; H11 10.08 12.65 8.51; O12 9.76 8.06 10.76; C13 10.67 8.61 11.71; H14 10.48 8.11 12.67; H15 10.53 9.68 11.85; H16 11.71 8.43 11.43; O17 11.10 8.43 7.74; C18 11.13 7.16 7.10; H19 11.35 6.36 7.81; H20 10.19 6.93 6.59; H21 11.93 7.19 6.36"}, {"state": "SnF₄", "formula": "SnF₄", "bonded_neighbours_Å": {"Sn1": "F5 1.88, F4 1.88, F2 1.88, F3 1.88"}, "bader_charges_e": {"Sn1": 2.72, "F5": -0.68}}, {"state": "Si(CH₃)₃(OCH₃)", "formula": "SiC₄H₁₂O", "bonded_neighbours_Å": {"Si1": "O14 1.65, C6 1.86, C10 1.87, C2 1.87"}, "bader_charges_e": {"Si1": 3.05, "C10": -0.73, "O14": -1.42}}, {"state": "SiF(CH₃)₃", "formula": "SiC₃H₉F", "bonded_neighbours_Å": {"Si1": "F2 1.61, C11 1.86, C3 1.86, C7 1.86"}, "bader_charges_e": {"Si1": 3.06, "F2": -0.88, "C11": -0.75}}]}, "run_times": ["r²SCAN+rVV10 relaxation in our DFT code, with the learned potential PET-MAD choosing the steps, 15 runs (151 to 172 atoms): 72 to 421 s each on 16 vCPUs (AMD EPYC, Intel Xeon, Intel Xeon 6975P-C).", "r²SCAN+rVV10 single point in our DFT code, with a search for lower electronic states, 15 runs (151 to 172 atoms): 98 to 311 s each on 16 vCPUs (AMD EPYC, AMD EPYC 9755, Intel Xeon, Intel Xeon Platinum 8488C).", "search for low forms with the learned potential PET-MAD and D3(BJ), 11 runs (151 to 172 atoms): 1,582 to 5,797 s each on 16 vCPUs (AMD EPYC, Intel Xeon).", "search for low forms with the learned potential PET-MAD and D3(BJ) (156 atoms): 2,001 s on 32 vCPUs (Intel Xeon).", "rev-vdW-DF2 single point in our DFT code, with a search for lower electronic states, 5 runs (151 to 172 atoms): 67 to 205 s each on 16 vCPUs (AMD EPYC, AMD EPYC 9755, Intel Xeon, Intel Xeon 6975P-C).", "RPBE single point in our DFT code, with a search for lower electronic states, 5 runs (151 to 172 atoms): 55 to 141 s each on 16 vCPUs (AMD EPYC, AMD EPYC 9755, Intel Xeon).", "HSE06-D3(BJ) single point in our DFT code, with a search for lower electronic states (156 atoms): 15 s on one H200.", "ωB97M-V single point in our DFT code, with a search for lower electronic states (156 atoms): 35 s on one H200.", "HSE06-D3(BJ) single point in our DFT code, with a search for lower electronic states, 2 runs (168 to 172 atoms): 21 to 28 s each on one H100.", "ωB97M-V single point in our DFT code, with a search for lower electronic states, 2 runs (168 to 172 atoms): 41 to 42 s each on one H100.", "search for a molecule's low forms with the learned potential OrbMol-v2, 6 runs (2 to 21 atoms): 9 to 71 s each on 8 vCPUs (AMD EPYC, Intel Xeon).", "r²SCAN+rVV10 relaxation of a molecule in our DFT code, with the learned potential OrbMol-v2 choosing the steps, 6 runs (2 to 21 atoms): 12 to 90 s each on 16 vCPUs (AMD EPYC, Intel Xeon).", "r²SCAN+rVV10 single point of a molecule in our DFT code, with a search for lower electronic states, 5 runs (2 to 18 atoms): 32 to 57 s each on 8 vCPUs (AMD EPYC).", "rev-vdW-DF2 single point of a molecule in our DFT code, with a search for lower electronic states, 5 runs (2 to 18 atoms): 18 to 36 s each on 8 vCPUs (AMD EPYC).", "RPBE single point of a molecule in our DFT code, with a search for lower electronic states, 5 runs (2 to 18 atoms): 9 to 18 s each on 8 vCPUs (AMD EPYC).", "HSE06-D3(BJ) single point of a molecule in our DFT code, with a search for lower electronic states, 3 runs (2 to 14 atoms): 19 to 38 s each on 8 vCPUs (AMD EPYC).", "ωB97M-V single point of a molecule in our DFT code, with a search for lower electronic states, 2 runs (2 to 6 atoms): 66 to 80 s each on 8 vCPUs (AMD EPYC).", "HSE06-D3(BJ) single point in our DFT code, with a search for lower electronic states, 2 runs (151 atoms): 732 to 964 s each on 16 vCPUs (AMD EPYC, Intel Xeon).", "ωB97M-V single point in our DFT code, with a search for lower electronic states, 2 runs (151 atoms): 1,204 to 1,850 s each on 16 vCPUs (AMD EPYC, Intel Xeon).", "r²SCAN+rVV10 single point of a molecule in our DFT code, with a search for lower electronic states (21 atoms): 59 s on 16 vCPUs (Intel Xeon).", "rev-vdW-DF2 single point of a molecule in our DFT code, with a search for lower electronic states (21 atoms): 33 s on 16 vCPUs (AMD EPYC).", "RPBE single point of a molecule in our DFT code, with a search for lower electronic states (21 atoms): 26 s on 16 vCPUs (Intel Xeon).", "HSE06-D3(BJ) single point of a molecule in our DFT code, with a search for lower electronic states (21 atoms): 131 s on 16 vCPUs (AMD EPYC).", "ωB97M-V single point of a molecule in our DFT code, with a search for lower electronic states (21 atoms): 446 s on 16 vCPUs (Intel Xeon).", "HSE06-D3(BJ) single point of a molecule in our DFT code, with a search for lower electronic states, 2 runs (5 to 18 atoms): 10 s each on one H200.", "ωB97M-V single point of a molecule in our DFT code, with a search for lower electronic states, 3 runs (5 to 18 atoms): 13 to 20 s each on one H200.", "a run of our DFT code that needed more memory (14 atoms): 55 s on 8 vCPUs (AMD EPYC)."]}